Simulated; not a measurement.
{"formula": "Ag2AuInBr6", "space_group": "R3", "property": "spin–orbit splittings at the band edges", "method": {"name": "r²SCAN with spin–orbit coupling", "program": "dft", "known_error": "In our tests on 11 semiconductors with no atom heavier than tellurium, r²SCAN's split-off energies were typically 5% under the measured ones (in Carrier and Wei, arXiv:cond-mat/0403409), while its gaps are usually too narrow, and its spin splittings have had only one test against measurement (Sakano et al., arXiv:1205.3005)."}, "notes": ["The bands, and so the gap, were made self-consistent with spin–orbit coupling, with no atom moved.", "Coordinates of k are in the reciprocal axes of the conventional cell.", "The remaining notes are on the crystal's structure and ground state.", "r²SCAN+rVV10 puts Cu's and Ag's filled d levels too high, so such a compound's gap is typically 1 to 2 eV too narrow, and can close."], "structure": {"cell": {"a": 7.12, "c": 18.513}, "sites": [["Ag", "3a", 0, 0, 0], ["Ag", "3a", 0, 0, 0.4165], ["Au", "3a", 0, 0, 0.1557], ["In", "3a", 0, 0, 0.7397], ["Br", "9b", 0.0381, 0.6804, 0.4968], ["Br", "9b", 0.0403, 0.3417, 0.3247]], "relaxed_in": "r²SCAN+rVV10", "starting_structure": "a calculated one from the Alexandria database"}, "values": {"r²SCAN_gap_without_the_coupling_eV": 1.36, "r²SCAN_gap_with_the_coupling_eV": 1.28, "valence_top_at": "zone-boundary point k = (0, 0, 1.5)", "conduction_bottom_at": "Γ", "valence_spin_splitting_meV": 0, "valence_spin_splitting_coefficient_α_eV_Å": "under 0.05", "conduction_spin_splitting_meV": 0, "conduction_spin_splitting_coefficient_α_eV_Å": "under 0.05"}, "ground_state": {"method": "r²SCAN+rVV10", "program": "dft", "energy_above_hull_meV_per_atom": 53, "magnetic_order": "none"}, "notes_on_the_results": {"notes": ["Without the coupling, neither edge is a threefold level that lies clear of the other bands, so no split-off energy is given.", "Spins at the valence edge: the band's two branches lie within 1 meV of each other. Near the zone-boundary point k = (0, 0, 1.5) they have no splitting that is linear in k, or one with a coefficient under 0.05 eV Å. The fit gives about 0.038, which is too small to be resolved here.", "Spins at the conduction edge: the band's two branches lie within 1 meV of each other. Near Γ they have no splitting that is linear in k, or one with a coefficient under 0.05 eV Å. The fit gives about 0.038, which is too small to be resolved here."]}, "run_times": {"this_property": ["r²SCAN single point, 2 runs (10 atoms): 10 s (50 k-points) and 25 s (162 k-points) on 4 vCPUs (Intel Xeon).", "r²SCAN single point with band energies, 2 runs (10 atoms, 50 k-points): 19 s (bands at 6 k-points) and 24 s (bands at 40 k-points) on 4 vCPUs (Intel Xeon).", "r²SCAN+SOC single point with band energies (10 atoms, 50 k-points, with a search for the band edges over many further k-points): 64 s on 16 vCPUs (Intel Xeon).", "Together these used 22 vCPU-minutes."]}}